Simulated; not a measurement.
{"formula": "GaVO4", "space_group": "Cmcm", "property": "core-level shift in X-ray photoemission", "of": {"line": "Ga 2p", "reference": "gallium, in space group 64"}, "method": {"name": "r²SCAN without spin–orbit coupling, with a core electron taken out of one atom in a supercell of 96 atoms, and the valence electrons relaxed (ΔSCF). Our own script subtracts the reference crystal's result", "program": "VASP 6.6.1, with our DFT code and pydefect 0.10.1 for a charged supercell's images", "known_error": "In our tests on 16 lines of oxides with a gap, 11 shifts were 0.4 to 1.5 eV above the measured ones, by 1.1 on average, and the others, which were Ti's and those of the narrow-gap Bi₂O₂Se, were up to 0.8 below them."}, "notes": ["The hole leaves the supercell charged. The screening part includes a correction of +0.49 eV for its periodic images, with the electrons' permittivity of 4.0 to 4.4 that our DFT code gives in r²SCAN.", "Counted from the valence band's top, as the known error's measurements of such crystals are too, a shift tells as much of that top as of the atom's charge. Counted from the Fermi level, as most spectra are, the line would lie higher by up to that top's real distance from the conduction band. The top is r²SCAN's, whose error differs between kinds of state, so a small shift between two crystals with unlike tops may be the functional's.", "A positive shift is a higher binding energy than the reference's. The initial-state part is from the level's depth in the ground state, and the screening part is positive where the hole is screened less well than in the reference. Satellites, vibrations and surfaces are left out.", "The level's depth is from the crystal's own cell, and the screening part from two runs of the supercell with the same settings, with the hole and without. There the hole's atom is a species of its own, and the others may have softer PAW files.", "The reference was calculated at its measured structure.", "The remaining notes are on the crystal's structure and ground state.", "In our tests on thirteen oxides of pentavalent V, the gap in r²SCAN was from 13% narrower than the measured one to 30% wider, and more often wider."], "structure": {"cell": {"a": 5.576, "b": 8.194, "c": 6.017}, "sites": [["Ga", "4a", 0, 0, 0], ["V", "4c", 0, 0.3579, 0.25], ["O", "8f", 0, 0.238, 0.0297], ["O", "8g", 0.2338, 0.9794, 0.25]], "relaxed_in": "r²SCAN", "starting_structure": "a calculated one from the Alexandria database"}, "values": {"binding_energy_from_the_valence_band_top_eV": 1115.28, "binding_energy_shift_eV": -1.12, "initial_state_part_eV": -3.13, "screening_part_eV": 2.02, "counted_from": "the valence band's top", "reference_counted_from": "the Fermi level"}, "ground_state": {"method": "r²SCAN", "program": "our DFT code", "energy_above_hull_meV_per_atom": 0, "magnetic_order": "none"}, "run_times": {"this_property": ["Our DFT code, r²SCAN DFPT permittivity and Born charges with their ground state (12 atoms, 60 k-points, further k-points of its own for the field's response): 5 s on 16 vCPUs (AMD EPYC).", "pydefect, image-charge correction: 2 s on 4 vCPUs (Intel Xeon).", "Its runs, timed or not, include those on its reference."]}}